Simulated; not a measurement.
{"formula": "Cs2SrPu3O12", "space_group": "P-1", "property": "electric field gradients and quadrupole couplings", "method": {"name": "r²SCAN+U (U = 1 eV on Pu)", "program": "dft", "known_error": "In our tests on 74 crystals, none a known magnet or with a U, 83 quadrupole couplings lay typically 10% from the measured ones, but small ones can be far off, and in four salts with nearly degenerate d orbitals Fe's Mössbauer splittings were mostly 1.6 to 3 times too large."}, "notes": ["The gradients are for atoms at rest. Vzz is the tensor's principal value of largest size. A coupling is the size of eQVzz/h, for the isotope's tabulated quadrupole moment Q (Stone, IAEA, INDC(NDS)-0833, 2021). A site's number counts its element's sites in the structure's order.", "Spin–orbit coupling is left out, which can move the gradients at and beside Pu. In our tests it moved some heavy elements' by next to nothing, and Bi's in Bi₂Se₃ by over half.", "The gradients are those of the magnetic state, whose order, uneven filling of the orbitals or slight distortion can give a site a gradient or an asymmetry that the structure's symmetry forbids. Where it makes a site's atoms differ, the largest is given. An NQR line leaves out the hyperfine field of that order, which would split it.", "The remaining notes are on the crystal's structure and ground state.", "With spin–orbit coupling a gap in r²SCAN+U is usually too narrow, so it needn't be nearer the real one than the gap without.", "r²SCAN+U can choose the wrong magnetic order, or give one to a crystal that really has none."], "caution": "Some of these results are doubtful; see the notes after them.", "structure": {"cell": {"a": 7.19, "b": 7.43, "c": 7.453, "alpha": 64.59, "beta": 65.3, "gamma": 65.44}, "sites": [["Cs", "2i", 0.3592, 0.3936, 0.3976], ["Sr", "1a", 0, 0, 0], ["Pu", "1b", 0, 0, 0.5], ["Pu", "1c", 0, 0.5, 0], ["Pu", "1d", 0.5, 0, 0], ["O", "2i", 0.0049, 0.69, 0.6859], ["O", "2i", 0.1907, 0.9896, 0.6089], ["O", "2i", 0.1954, 0.6049, 0.9877], ["O", "2i", 0.2277, 0.2619, 0.8886], ["O", "2i", 0.2362, 0.886, 0.2595], ["O", "2i", 0.4663, 0.8764, 0.8624]], "relaxed_in": "r²SCAN+U (U = 1 eV on Pu)", "starting_structure": "a calculated one from the Alexandria database"}, "values": {"sites": {"Cs": {"Vzz_1e21_V_per_m2": 7.79, "asymmetry": 0.83, "isotope": "133Cs", "quadrupole_coupling_size_MHz": 0.646, "highest_NQR_line_MHz": 0.128}, "Sr": {"Vzz_1e21_V_per_m2": 3.43, "asymmetry": 0.82, "isotope": "87Sr", "quadrupole_coupling_size_MHz": 25.3, "highest_NQR_line_MHz": 3.98}, "Pu1": {"Vzz_1e21_V_per_m2": null}, "Pu2": {"Vzz_1e21_V_per_m2": null}, "Pu3": {"Vzz_1e21_V_per_m2": null}, "O1": {"Vzz_1e21_V_per_m2": 4.97, "asymmetry": 0.53, "Vzz_axis": "at 19° to its shortest bond (to Pu)", "isotope": "17O", "quadrupole_coupling_size_MHz": 3.08, "highest_NQR_line_MHz": 0.88}, "O2": {"Vzz_1e21_V_per_m2": 5.53, "asymmetry": 0.03, "Vzz_axis": "towards a neighbouring Pu", "isotope": "17O", "quadrupole_coupling_size_MHz": 3.42, "highest_NQR_line_MHz": 1.03}, "O3": {"Vzz_1e21_V_per_m2": 5.53, "asymmetry": 0.09, "Vzz_axis": "towards a neighbouring Pu", "isotope": "17O", "quadrupole_coupling_size_MHz": 3.42, "highest_NQR_line_MHz": 1.03}, "O4": {"Vzz_1e21_V_per_m2": 4.79, "asymmetry": 0.67, "Vzz_axis": "towards a neighbouring Pu", "isotope": "17O", "quadrupole_coupling_size_MHz": 2.96, "highest_NQR_line_MHz": 0.827}, "O5": {"Vzz_1e21_V_per_m2": 3.92, "asymmetry": 0.57, "Vzz_axis": "at 14° to its shortest bond (to Pu)", "isotope": "17O", "quadrupole_coupling_size_MHz": 2.43, "highest_NQR_line_MHz": 0.689}, "O6": {"Vzz_1e21_V_per_m2": 3.95, "asymmetry": 0.09, "Vzz_axis": "towards a neighbouring Pu", "isotope": "17O", "quadrupole_coupling_size_MHz": 2.44, "highest_NQR_line_MHz": 0.732}}}, "ground_state": {"method": "r²SCAN+U", "program": "dft", "energy_above_hull_meV_per_atom": 6, "magnetic_order": "ferrimagnetic"}, "notes_on_the_results": {"notes": ["In 10²¹ V/m², Vzz comes out as +112 (asymmetry 0.04) at Pu1, +109 (asymmetry 0.09) at Pu2 and +131 (asymmetry 0.36) at Pu3. That isn't given as a value, since the f shell may be partly filled, and this calculation can't be relied on for which of its orbitals are filled.", "By Löwdin's projections, O1's p orbital along the axis of Vzz holds 1.46 electrons, and the two across it 1.60 each on average; O2's p orbital along the axis of Vzz holds 1.42 electrons, and the two across it 1.56 each on average; O3's p orbital along the axis of Vzz holds 1.42 electrons, and the two across it 1.56 each on average. These counts move charge from anions to cations, so they compare only between sites with like neighbours, and to about 0.03 electron. In our tests an imbalance of under 0.2 electron followed the gradient poorly.", "Where the asymmetry is near 1, Vzz's sign and axis say little.", "The remaining notes are on the crystal's structure and ground state.", "The crystal's relaxation moved far from the starting structure.", "The crystal's relaxation began in space group R-3m with 18 atoms in the primitive cell, and didn't keep that symmetry.", "The ground state's moments on plutonium are the spins alone, without the orbital moments that spin–orbit coupling brings. The real moments on plutonium, and their order, may be quite different, or they may vanish.", "The electrons with a U may settle in several states, and this is the lowest that a search found in this cell. An order of f orbitals can distort a crystal far more here than it really does."]}, "run_times": {"this_property": ["r²SCAN+U single point with electric field gradients (18 atoms, 144 k-points, spin-polarised): 97 s on 16 vCPUs (Intel Xeon).", "r²SCAN+U single point (18 atoms, 144 k-points, spin-polarised): 64 s on 16 vCPUs (AMD EPYC).", "Together these used 43 vCPU-minutes."]}}